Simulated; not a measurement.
{"formula": "Bi2Se3", "space_group": "P2_1/m", "property": "orbital make-up of the electronic states", "method": {"name": "r²SCAN+rVV10, with Löwdin's projections of the states", "program": "our DFT code", "known_error": "In our tests on 61 crystals, our DFT code and VASP agreed within 0.05 eV on a centre and 1 point on a share nine times in ten, but another choice of orbitals often changes a share by 10 to 60% of itself, and typically moves a centre by 0.1 eV, or by 0.3 for an early metal's d and 0.7 for a metal's p."}, "notes": ["Our DFT code projects the states on free atoms' orbitals, made orthogonal by Löwdin's method, and our own script averages over energy, so counts and shares are approximate.", "A shell's centre is the mean energy of the middle 80% of its filled states, over all its element's atoms, and its marks are the means around their 10% and 90% points. Its count includes its share of the bonds, so a formally empty shell has one too.", "Energies are from the valence-band top, and states are counted down to −17 eV. A shell may have gaps between its marks, so its centre is a mean and needn't be a level. Weight in a distant band can pull a mark far out, and the centre too.", "The shares of the highest filled and the lowest empty state are means over any states that are degenerate with them. Those within 0.3 eV can differ, since a flatter band nearby can outweigh that state.", "The rest of the states lies in shells that aren't named, such as most elements' outer s, or in no orbital, as between the atoms.", "These states are calculated without spin–orbit coupling, which would split Bi 6p and Se 4p, and could mix or swap the make-up of the band edges.", "The remaining notes are on the crystal's structure and ground state.", "The ground state's two gaps alone don't show whether spin–orbit coupling has inverted the bands.", "Without spin–orbit coupling, the gap in r²SCAN+rVV10 of a compound of Pb, Bi or Po can be far wider than the real one, as it is in PbTe and Bi₂Te₃.", "With spin–orbit coupling a gap in r²SCAN+rVV10 is usually too narrow, unless the bands are inverted, so it needn't be nearer the real one than the gap without."], "structure": {"cell": {"a": 7.186, "b": 4.129, "c": 10.518, "beta": 99.43}, "sites": [["Bi", "2e", 0.1417, 0.25, 0.1412], ["Bi", "2e", 0.2668, 0.25, 0.5168], ["Se", "2e", 0.5306, 0.25, 0.3313], ["Se", "2e", 0.7614, 0.25, 0.0248], ["Se", "2e", 0.9483, 0.25, 0.6626]], "relaxed_in": "r²SCAN+rVV10", "starting_structure": "a calculated one from the Open Quantum Materials Database"}, "values": {"filled_shells": {"Bi 6s": {"electrons_per_atom": 2.0, "centre_eV": -10.3, "lower_mark_eV": -13.6, "upper_mark_eV": -3.7}, "Bi 6p": {"electrons_per_atom": 2.3, "centre_eV": null, "lower_mark_eV": null, "upper_mark_eV": -1.9}, "Se 4p": {"electrons_per_atom": 4.5, "centre_eV": -2.2, "lower_mark_eV": -4.9, "upper_mark_eV": -0.6}}, "shares_within_0.3_eV_of_the_valence_band_top_percent": {"Se 4p": 83, "Bi 6s": 14, "Bi 6p": 2, "the rest": 2}, "shares_within_0.3_eV_of_the_conduction_band_bottom_percent": {"Bi 6p": 68, "Se 4p": 14, "Bi 6s": 1, "the rest": 17}, "shares_of_the_highest_filled_state_percent": {"Se 4p": 84, "Bi 6s": 15, "Bi 6p": 1, "the rest": 1}, "shares_of_the_lowest_empty_state_percent": {"Bi 6p": 73, "Se 4p": 7, "the rest": 20}}, "ground_state": {"method": "r²SCAN+rVV10", "program": "our DFT code", "energy_above_hull_meV_per_atom": 36, "magnetic_order": "none"}, "notes_on_the_results": {"notes": ["Part of Bi 6p lies far down, among the s bands, which pull its lower mark down to −11.0 eV, and can pull its centre too, which comes out at −3.94 eV, so neither is given as a value.", "The remaining notes are on the crystal's structure and ground state.", "The crystal lies 36 meV per atom above another structure of this formula, a measured one (COD 9011965) in space group R-3m."]}, "run_times": {"this_property": ["Our DFT code, r²SCAN+rVV10 single point with density of states (10 atoms, 84 k-points, 672-point k-mesh for the density of states): 36 s on 16 vCPUs (AMD EPYC)."]}}